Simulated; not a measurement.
{"material": "amorphous SiO₂/largely crystalline HfO₂ with an oxide layer of 75% Sc and 25% P", "family": "dipole layers between amorphous silica and largely crystalline hafnia", "design": {"dopant": "P", "codopant": "Sc", "share": 75}, "added_cations_1e14_per_cm2": {"P": 1.81, "Sc": 5.44}, "method": "Learned potentials made this structure. NEP89 quenched the two films, and PET-MAD relaxed them, and then, with every mass set to 25 u, melted the middle of the stack at 5000 K, held it at 3200 K for 4.5 ps, cooled it to 1400 K in 9 ps and then to 100 K, and relaxed it. r²SCAN at 500 eV (PAW, Γ point, dipole correction) then relaxed it for up to 12 steps, towards 0.12 eV/Å. Atoms tagged 0 stayed where the potentials put them, and those tagged 2 moved as one body. The undoped stacks' and crystalline oxides' values were calculated beforehand in the DFT code, with the same PAW files. A threshold shift is the vacuum step of a blank, which is the same stack with a layer of HfO₂, less this stack's. In trials with P alone, no chain of bonds joined the silica to the hafnia in 3 of 16 cells. The shift of such a cell is that of two separate faces with the oxide between them, and not of a bonded gate stack.", "check_against_measurements": "This method missed its check: for six elements, differences between mean shifts were 0.32 V off, where 0.25 was allowed and predicting no change gives 0.44. That supports a large change's direction, and not its size. The other quantities are unchecked. No measured shift was compared for P. Measured with Sc alone, in other stacks: −0.05 V for a whole film of its oxide, with fixed charge taken out (Adachi et al., ECS Transactions 11(4), 157, 2007).", "limits": "There is no silicon channel, gate metal or fixed charge, and the layer was put at the interface by hand. The potentials have no explicit long-range electrostatics. PET-MAD's energies favour large dipoles more than r²SCAN's do, so it probably exaggerates differences between layers. The slab's free faces can set its gap. The melt's height is fixed by an assumed volume for each oxide, which the added thickness mostly repeats.", "note": "This is one small glass. Its step scatters from glass to glass by 0.6 to 1.2 V, depending on the layer, so only the mean of many is a prediction. A state's shares are as the DFT code divides it among the atoms, and another division would give other shares.", "zero_of_the_shifts": "The blank only adds HfO₂ to HfO₂, which should shift nothing, yet its vacuum step lies 0.26 ± 0.05 V from that of the stack with no layer, for an unknown cause. So the zero of these shifts is unsure by about that much, and those from the blank were mostly more negative than the measured ones. This layer's mean shift is negative from the blank and positive from the stack with no layer, so the calculation doesn't show which way it moves a threshold.", "threshold_shift_of_all_cells_V": {"mean": -0.219, "standard_error": 0.077, "cells": 128, "mean_from_the_stack_with_no_layer": 0.046}, "r2SCAN": {"vacuum_step_hafnia_less_silica_eV": -1.632, "slab_gap_eV": 4.222, "highest_filled_state_shares": {"O": 0.95, "Si": 0.01, "Hf": 0.02, "P": 0.0, "Sc": 0.02}, "lowest_empty_state_shares": {"O": 0.4, "Si": 0.0, "Hf": 0.57, "P": 0.0, "Sc": 0.03}, "threshold_shift_V": -0.291, "largest_force_left_eV_per_angstrom": 0.413, "dopants": {"P": {"effective_coordination_number": 3.95, "oxygen_bond_angstrom": 1.544, "share_of_its_oxygens_on_Si": 0.12, "share_of_its_oxygens_on_Hf": 0.62}, "Sc": {"effective_coordination_number": 5.12, "oxygen_bond_angstrom": 2.087, "share_of_its_oxygens_on_Si": 0.35, "share_of_its_oxygens_on_Hf": 0.57}}, "Si_O_Si_bridges": 44, "oxygens_on_one_Si": 9, "O_O_bonds": 0}, "structure_from_the_learned_potentials": {"cell_angstrom": [10.5, 10.5, 29.0], "elements": "O O O O O Si O Si O O O O Si O Si O Si O Si O O O O Si O Si Si Si O Si O O O Si O Si Si O Si Si O O Si O O Si O Si O O O O O O O Si Si O O O O Si O O O O O O Si O O Si O O O O Hf O Hf Hf Hf Hf O O O O O O O Hf O O O O O O Hf O Hf Hf O O O O O O Hf O O O O Hf O Hf O O O Hf O Hf O O O O Hf O O O O O Hf Hf Hf O O Hf Hf O O Hf O Hf Hf Hf O O O O P Sc Sc O O Sc Sc P O O O Sc O O Sc O O O", "tags": "1110100010101001100111111110100100011111110100100011001110100000010000101121112222212122212111212212111121221121212122222211221222121111121121121111111111111111111111", "positions_angstrom": [[3.52, 2.171, 9.533], [2.642, 7.818, 10.018], [6.11, 5.945, 12.286], [7.817, 4.798, 8.021], [0.639, 5.162, 12.201], [1.522, 1.25, 6.27], [5.402, 3.393, 7.764], [4.64, 0.647, 6.401], [4.886, 0.341, 13.688], [2.52, 8.545, 5.45], [3.544, 4.596, 9.73], [1.077, 5.396, 6.751], [4.192, 0.748, 9.417], [9.558, 6.74, 7.982], [8.636, 4.002, 6.865], [9.508, 1.288, 9.664], [2.992, 7.752, 11.633], [3.071, 0.876, 6.156], [10.462, 2.067, 8.623], [3.999, 8.941, 12.091], [1.619, 8.199, 12.442], [7.542, 6.572, 9.971], [2.653, 0.81, 12.499], [10.016, 5.767, 11.316], [4.231, 0.131, 17.963], [0.255, 8.504, 11.684], [4.103, 0.054, 12.288], [1.106, 8.886, 6.167], [8.708, 6.056, 12.309], [4.436, 5.568, 5.769], [0.708, 10.421, 5.707], [0.986, 3.039, 9.561], [4.964, 9.688, 5.768], [10.241, 6.297, 6.563], [1.336, 2.779, 5.664], [8.208, 9.347, 12.844], [5.796, 4.953, 13.562], [8.545, 0.204, 11.982], [2.511, 3.309, 10.049], [9.873, 0.724, 11.169], [3.348, 6.299, 12.111], [9.551, 4.977, 9.984], [2.011, 4.146, 6.297], [0.233, 9.875, 10.868], [1.316, 8.785, 7.794], [4.153, 4.334, 8.249], [0.278, 1.792, 11.957], [5.995, 3.208, 6.24], [0.04, 7.7, 5.785], [4.352, 5.691, 7.39], [10.339, 7.278, 10.737], [9.691, 8.568, 12.961], [7.597, 3.036, 6.134], [9.241, 5.176, 5.895], [2.96, 10.226, 9.29], [1.715, 2.154, 12.672], [7.354, 6.718, 11.608], [9.753, 3.099, 7.606], [7.309, 8.31, 11.965], [5.626, 4.54, 5.375], [3.855, 8.33, 7.689], [4.02, 8.399, 6.059], [4.667, 7.1, 5.323], [5.421, 1.825, 5.636], [1.115, 1.322, 7.815], [4.881, 0.508, 10.885], [2.792, 3.655, 7.65], [5.012, 0.698, 7.985], [2.661, 8.774, 8.711], [3.067, 4.83, 5.255], [4.355, 5.142, 14.397], [8.626, 5.834, 8.951], [5.942, 0.617, 16.176], [5.89, 5.626, 20.022], [2.342, 1.98, 23.744], [4.538, 5.658, 17.782], [3.968, 9.619, 19.68], [5.806, 8.357, 19.527], [7.592, 8.377, 23.317], [2.34, 5.791, 22.222], [0.592, 8.378, 23.319], [0.592, 3.127, 23.319], [7.592, 6.904, 21.929], [9.475, 8.186, 19.713], [0.591, 9.629, 21.735], [0.681, 7.833, 17.777], [0.592, 1.656, 21.929], [5.843, 7.232, 23.743], [0.592, 4.379, 21.736], [6.002, 7.069, 18.058], [9.34, 9.671, 23.69], [0.213, 5.123, 17.909], [4.326, 3.006, 18.012], [9.518, 3.207, 15.699], [9.341, 1.98, 23.743], [9.394, 0.236, 20.042], [4.093, 8.377, 23.32], [7.591, 1.655, 21.929], [5.794, 1.543, 18.31], [5.841, 5.791, 22.221], [7.718, 2.844, 17.912], [2.429, 3.978, 16.437], [7.499, 5.478, 17.909], [9.238, 5.98, 16.036], [2.341, 7.231, 23.745], [2.38, 4.844, 19.943], [5.841, 0.542, 22.218], [9.342, 7.23, 23.744], [5.75, 0.393, 20.081], [2.534, 8.253, 19.605], [4.09, 4.377, 21.738], [0.823, 9.251, 19.678], [7.591, 9.628, 21.733], [7.791, 4.325, 16.166], [4.09, 9.627, 21.736], [5.928, 3.02, 19.855], [2.339, 9.672, 23.693], [2.341, 0.542, 22.22], [0.592, 6.905, 21.93], [9.342, 0.542, 22.218], [5.842, 1.981, 23.744], [5.841, 4.423, 23.695], [7.846, 8.083, 17.781], [9.297, 5.545, 19.975], [7.592, 3.127, 23.319], [4.092, 1.655, 21.93], [9.209, 2.958, 19.959], [4.091, 6.904, 21.933], [7.589, 4.378, 21.736], [2.339, 4.422, 23.696], [7.591, 4.133, 19.633], [9.342, 5.791, 22.22], [7.737, 9.322, 19.657], [0.599, 2.475, 18.372], [7.523, 0.188, 18.248], [4.259, 4.323, 16.306], [4.307, 4.365, 19.541], [9.341, 4.42, 23.692], [2.28, 0.237, 20.131], [9.387, 1.522, 18.432], [5.842, 9.673, 23.692], [0.507, 4.052, 19.561], [9.437, 6.682, 18.199], [4.092, 3.126, 23.32], [2.487, 3.275, 11.674], [0.395, 10.192, 17.801], [6.961, 5.32, 14.682], [1.135, 5.958, 14.71], [9.336, 1.699, 15.103], [10.068, 7.047, 14.542], [4.292, 9.874, 16.106], [7.686, 9.491, 14.347], [2.236, 9.282, 16.288], [0.682, 4.464, 15.965], [7.446, 9.751, 16.298], [0.82, 9.054, 16.783], [5.477, 8.37, 16.603], [5.8, 3.399, 13.15], [1.763, 3.106, 13.969], [2.344, 4.992, 13.194], [5.994, 3.273, 15.936], [8.92, 0.896, 16.382], [6.087, 1.86, 14.331], [8.071, 1.915, 14.267], [0.036, 1.126, 14.487], [10.294, 8.764, 15.692]]}, "structure_after_r2SCAN": {"cell_angstrom": [10.5, 10.5, 29.0], "elements": "O O O O O Si O Si O O O O Si O Si O Si O Si O O O O Si O Si Si Si O Si O O O Si O Si Si O Si Si O O Si O O Si O Si O O O O O O O Si Si O O O O Si O O O O O O Si O O Si O O O O Hf O Hf Hf Hf Hf O O O O O O O Hf O O O O O O Hf O Hf Hf O O O O O O Hf O O O O Hf O Hf O O O Hf O Hf O O O O Hf O O O O O Hf Hf Hf O O Hf Hf O O Hf O Hf Hf Hf O O O O P Sc Sc O O Sc Sc P O O O Sc O O Sc O O O", "tags": "1110100010101001100111111110100100011111110100100011001110100000010000101121112222212122212111212212111121221121212122222211221222121111121121121111111111111111111111", "positions_angstrom": [[3.493, 2.129, 9.503], [2.612, 7.804, 10.007], [6.275, 5.56, 12.101], [7.817, 4.798, 8.021], [0.718, 5.418, 12.32], [1.522, 1.25, 6.27], [5.402, 3.393, 7.764], [4.64, 0.647, 6.401], [4.961, 0.214, 13.713], [2.52, 8.545, 5.45], [3.535, 4.542, 9.748], [1.077, 5.396, 6.751], [4.216, 0.734, 9.425], [9.558, 6.74, 7.982], [8.636, 4.002, 6.865], [9.47, 1.223, 9.546], [3.024, 7.764, 11.599], [3.071, 0.876, 6.156], [10.462, 2.067, 8.623], [3.972, 8.982, 12.051], [1.614, 8.104, 12.425], [7.56, 6.588, 9.926], [2.691, 0.819, 12.527], [10.105, 5.796, 11.25], [4.796, -0.278, 17.606], [0.3, 8.494, 11.592], [4.126, 0.078, 12.302], [1.106, 8.886, 6.167], [8.791, 6.025, 12.214], [4.436, 5.568, 5.769], [0.708, 10.421, 5.707], [0.961, 3.038, 9.552], [4.964, 9.688, 5.768], [10.241, 6.297, 6.563], [1.336, 2.779, 5.664], [8.216, 9.257, 12.608], [6.215, 4.448, 13.311], [8.491, 0.083, 11.688], [2.492, 3.247, 10.043], [9.866, 0.67, 11.022], [3.549, 6.357, 12.04], [9.605, 4.973, 9.957], [2.011, 4.146, 6.297], [0.332, 9.877, 10.801], [1.316, 8.785, 7.794], [4.153, 4.334, 8.249], [0.197, 1.783, 11.816], [5.995, 3.208, 6.24], [0.04, 7.7, 5.785], [4.352, 5.691, 7.39], [10.404, 7.283, 10.615], [9.682, 8.528, 12.799], [7.597, 3.036, 6.134], [9.241, 5.176, 5.895], [2.993, 10.199, 9.326], [1.56, 2.01, 12.751], [7.391, 6.579, 11.555], [9.753, 3.099, 7.606], [7.211, 8.141, 11.994], [5.626, 4.54, 5.375], [3.855, 8.33, 7.689], [4.02, 8.399, 6.059], [4.667, 7.1, 5.323], [5.421, 1.825, 5.636], [1.115, 1.322, 7.815], [4.909, 0.546, 10.906], [2.792, 3.655, 7.65], [5.012, 0.698, 7.985], [2.661, 8.774, 8.711], [3.067, 4.83, 5.255], [4.702, 4.512, 13.995], [8.626, 5.834, 8.951], [6.519, 0.285, 15.949], [6.556, 5.203, 19.626], [2.998, 1.521, 23.343], [5.171, 5.248, 17.38], [4.62, 9.153, 19.277], [6.446, 7.912, 19.063], [8.248, 7.918, 22.916], [2.996, 5.332, 21.82], [1.248, 7.919, 22.918], [1.248, 2.668, 22.918], [8.248, 6.445, 21.528], [10.124, 7.743, 19.3], [1.247, 9.17, 21.333], [1.291, 7.381, 17.325], [1.248, 1.197, 21.528], [6.499, 6.773, 23.342], [1.248, 3.92, 21.335], [6.642, 6.655, 17.571], [9.996, 9.212, 23.289], [0.849, 4.705, 17.588], [4.924, 2.586, 17.701], [10.328, 2.662, 15.894], [9.997, 1.521, 23.342], [10.038, -0.198, 19.639], [4.748, 7.918, 22.919], [8.247, 1.196, 21.528], [6.393, 1.142, 17.964], [6.497, 5.332, 21.82], [8.263, 2.394, 17.52], [3.011, 3.443, 16.152], [8.152, 5.043, 17.476], [9.873, 5.411, 15.502], [2.997, 6.772, 23.344], [3.028, 4.474, 19.593], [6.497, 0.083, 21.817], [9.998, 6.771, 23.343], [6.392, -0.066, 19.694], [3.172, 7.802, 19.159], [4.746, 3.918, 21.337], [1.482, 8.816, 19.267], [8.247, 9.169, 21.332], [8.371, 3.812, 15.745], [4.746, 9.168, 21.334], [6.558, 2.607, 19.515], [2.995, 9.213, 23.292], [2.997, 0.083, 21.818], [1.248, 6.446, 21.529], [9.998, 0.083, 21.817], [6.498, 1.522, 23.342], [6.497, 3.964, 23.294], [8.489, 7.652, 17.357], [9.9, 5.126, 19.605], [8.248, 2.668, 22.918], [4.748, 1.196, 21.529], [9.83, 2.543, 19.515], [4.747, 6.444, 21.532], [8.245, 3.919, 21.335], [2.995, 3.963, 23.295], [8.205, 3.721, 19.219], [9.998, 5.332, 21.819], [8.392, 8.877, 19.258], [1.344, 1.944, 18.196], [8.166, -0.239, 17.873], [4.811, 3.841, 15.981], [4.952, 3.976, 19.172], [9.997, 3.961, 23.291], [2.935, -0.23, 19.743], [10.067, 1.124, 18.046], [6.498, 9.214, 23.291], [1.178, 3.608, 19.197], [10.062, 6.233, 17.82], [4.748, 2.667, 22.919], [2.41, 3.169, 11.661], [1.04, 9.753, 17.399], [7.28, 4.933, 14.484], [1.948, 5.821, 14.618], [9.999, 1.441, 14.941], [10.782, 6.625, 14.105], [4.832, 9.575, 15.713], [7.713, 9.784, 14.019], [2.837, 8.851, 15.855], [1.325, 4.15, 15.634], [7.955, 9.361, 16.016], [1.421, 8.617, 16.36], [6.119, 8.05, 16.191], [6.459, 2.929, 12.862], [1.613, 3.211, 13.853], [2.739, 4.854, 12.972], [6.521, 2.788, 15.586], [9.588, 0.357, 15.943], [6.713, 1.356, 14.063], [8.743, 2.06, 14.252], [0.615, 0.942, 14.069], [10.877, 8.386, 15.274]]}, "run_times": ["melt and quench of 2 cells with the learned potential PET-MAD, 64 runs (166 atoms): 2,189 to 5,757 s each on 4 vCPUs (AMD EPYC, Intel Xeon).", "r²SCAN relaxation, 128 runs (166 atoms): 149 to 872 s each on 16 vCPUs (AMD EPYC, Intel Xeon).", "HSE06 single point, 4 runs (166 atoms): 520 to 951 s each on 16 vCPUs (AMD EPYC, Intel Xeon)."]}